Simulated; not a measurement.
{"material": "amorphous SiO₂/largely crystalline HfO₂ with an oxide layer of Y", "family": "dipole layers between amorphous silica and largely crystalline hafnia", "design": {"dopant": "Y", "codopant": null, "share": 50}, "added_cations_1e14_per_cm2": {"Y": 7.26}, "method": "Learned potentials made this structure. NEP89 quenched the two films, and PET-MAD relaxed them, and then, with every mass set to 25 u, melted the middle of the stack at 5000 K, held it at 3200 K for 4.5 ps, cooled it to 1400 K in 9 ps and then to 100 K, and relaxed it. r²SCAN at 500 eV (PAW, Γ point, dipole correction) then relaxed it for up to 12 steps, towards 0.12 eV/Å. Atoms tagged 0 stayed where the potentials put them, and those tagged 2 moved as one body. The undoped stacks' and crystalline oxides' values were calculated beforehand in the DFT code, with the same PAW files. A threshold shift is the vacuum step of a blank, which is the same stack with a layer of HfO₂, less this stack's.", "check_against_measurements": "This method missed its check: for six elements, differences between mean shifts were 0.32 V off, where 0.25 was allowed and predicting no change gives 0.44. That supports a large change's direction, and not its size. The other quantities are unchecked. Measured with Y alone, in other stacks: −0.14 V for 0.1 nm of its oxide, and −0.22 V for 0.7 nm (Zheng et al., IEEE Transactions on Electron Devices, 2022).", "limits": "There is no silicon channel, gate metal or fixed charge, and the layer was put at the interface by hand. The potentials have no explicit long-range electrostatics. PET-MAD's energies favour large dipoles more than r²SCAN's do, so it probably exaggerates differences between layers. The slab's free faces can set its gap. The melt's height is fixed by an assumed volume for each oxide, which the added thickness mostly repeats.", "note": "This is one small glass. Its step scatters from glass to glass by 0.6 to 1.2 V, depending on the layer, so only the mean of many is a prediction. A state's shares are as the DFT code divides it among the atoms, and another division would give other shares.", "zero_of_the_shifts": "The blank only adds HfO₂ to HfO₂, which should shift nothing, yet its vacuum step lies 0.26 ± 0.05 V from that of the stack with no layer, for an unknown cause. So the zero of these shifts is unsure by about that much, and those from the blank were mostly more negative than the measured ones.", "threshold_shift_of_all_cells_V": {"mean": -0.468, "standard_error": 0.07, "cells": 128, "mean_from_the_stack_with_no_layer": -0.203}, "r2SCAN": {"vacuum_step_hafnia_less_silica_eV": -1.551, "slab_gap_eV": 3.772, "highest_filled_state_shares": {"O": 0.92, "Si": 0.01, "Hf": 0.02, "Y": 0.06}, "lowest_empty_state_shares": {"O": 0.4, "Si": 0.0, "Hf": 0.6, "Y": 0.0}, "threshold_shift_V": -0.139, "largest_force_left_eV_per_angstrom": 0.42, "dopants": {"Y": {"effective_coordination_number": 5.44, "oxygen_bond_angstrom": 2.273, "share_of_its_oxygens_on_Si": 0.52, "share_of_its_oxygens_on_Hf": 0.52}}, "Si_O_Si_bridges": 41, "oxygens_on_one_Si": 14, "O_O_bonds": 0}, "structure_from_the_learned_potentials": {"cell_angstrom": [10.5, 10.5, 29.0], "elements": "O O O O O O O O O Si O O Si Si O Si Si Si O O O O O O O Si O O O O O Si O O O O O O O O O O Si Si Si O Si O O O Si O O O Si Si O O Si Si Si O Si O Si Si O O Si O Si Si O Hf O O O O O O O Hf Hf O O O Hf Hf O Hf O O O Hf Hf O Hf O O O Hf O O O O O O Hf O O O O Hf O O Hf O Hf Hf O O O O Hf O Hf O O O O O Hf O Hf Hf O Hf Hf O Hf O Hf O O Y Y O O Y O O Y O Y Y O O O O O O Y O Y", "tags": "10010001001010111010110111011000110111100011001000000010111011111011000022212112122111212112221111111212121121222111112212211211122222122122212211111111111111111111", "positions_angstrom": [[3.075, 2.752, 10.205], [7.977, 2.748, 6.751], [0.426, 9.484, 7.333], [3.43, 4.245, 15.508], [2.584, 2.646, 5.623], [4.185, 0.449, 6.084], [9.515, 9.741, 5.146], [1.655, 5.851, 9.768], [2.039, 4.202, 7.65], [7.746, 1.691, 7.946], [0.806, 1.552, 16.082], [6.371, 1.012, 7.49], [2.642, 1.343, 9.44], [0.568, 9.525, 5.707], [6.487, 6.018, 12.798], [5.387, 5.356, 9.527], [1.31, 6.352, 11.267], [9.56, 9.828, 8.121], [6.227, 10.156, 10.277], [1.297, 8.131, 5.209], [8.679, 6.314, 9.856], [4.061, 0.631, 9.4], [8.597, 4.931, 5.509], [9.535, 8.116, 14.602], [7.457, 1.953, 9.542], [1.752, 0.276, 12.236], [0.085, 3.268, 6.121], [7.888, 8.035, 11.57], [5.97, 6.733, 10.208], [8.351, 9.051, 7.365], [9.152, 0.88, 7.951], [5.559, 10.349, 6.742], [3.088, 9.759, 12.293], [0.031, 7.382, 11.26], [2.138, 6.81, 7.385], [1.648, 0.653, 10.574], [9.471, 9.063, 9.592], [5.47, 1.968, 11.357], [1.093, 5.172, 12.284], [9.245, 4.48, 8.093], [2.243, 1.184, 7.776], [7.773, 6.522, 7.46], [9.145, 7.728, 10.494], [3.03, 5.764, 15.992], [9.147, 3.828, 6.585], [1.614, 5.299, 5.326], [4.298, 3.089, 11.298], [8.038, 7.598, 5.124], [1.598, 0.23, 5.374], [6.657, 4.666, 8.72], [1.607, 3.85, 6.131], [4.051, 5.562, 8.643], [10.165, 6.702, 6.489], [6.602, 9.758, 5.603], [6.777, 1.13, 10.83], [1.216, 6.734, 6.05], [2.048, 1.522, 13.247], [7.105, 8.978, 14.594], [4.898, 9.786, 9.455], [2.69, 1.112, 6.206], [6.421, 7.17, 11.726], [2.586, 7.234, 11.872], [9.913, 2.067, 15.348], [3.924, 8.624, 10.03], [3.635, 8.426, 11.584], [8.066, 5.465, 8.641], [5.012, 4.422, 10.745], [10.223, 3.218, 14.306], [8.619, 6.443, 6.088], [5.19, 9.317, 7.974], [2.451, 5.576, 8.398], [8.099, 9.102, 5.754], [5.592, 3.945, 22.059], [4.123, 7.446, 23.446], [2.827, 2.199, 23.821], [5.459, 9.485, 16.517], [5.269, 9.195, 23.872], [7.012, 5.755, 20.287], [9.212, 5.85, 16.282], [8.122, 3.947, 21.869], [6.882, 3.768, 18.044], [6.709, 5.695, 22.35], [1.458, 2.198, 22.346], [1.577, 5.764, 20.16], [0.774, 8.112, 16.943], [1.905, 0.546, 18.126], [1.46, 9.197, 22.344], [7.851, 4.326, 16.327], [0.02, 2.195, 23.873], [3.022, 0.622, 19.778], [4.888, 0.472, 14.282], [2.828, 9.2, 23.819], [2.826, 5.701, 23.82], [4.122, 0.445, 23.449], [0.379, 2.063, 18.106], [6.873, 2.207, 20.232], [2.578, 3.995, 19.747], [2.076, 9.18, 20.021], [3.93, 2.524, 19.4], [1.311, 3.828, 18.127], [6.024, 9.263, 18.308], [2.872, 7.447, 21.862], [4.852, 1.806, 16.663], [5.267, 5.695, 23.872], [10.106, 7.905, 19.405], [8.077, 5.698, 23.826], [9.296, 2.794, 16.76], [8.015, 4.048, 19.749], [0.342, 3.948, 22.06], [4.868, 7.971, 19.17], [0.343, 7.448, 22.059], [0.021, 9.197, 23.872], [9.373, 7.447, 23.452], [9.832, 0.185, 18.578], [7.659, 7.941, 17.759], [5.59, 2.108, 18.404], [7.374, 9.254, 20.09], [8.003, 7.499, 15.739], [4.121, 3.945, 23.45], [8.123, 0.447, 21.867], [9.36, 2.488, 19.516], [8.079, 2.199, 23.827], [8.124, 7.446, 21.868], [0.706, 9.261, 18.483], [4.149, 5.243, 19.852], [6.71, 2.197, 22.352], [2.869, 6.21, 17.606], [4.854, 0.227, 19.178], [3.854, 3.577, 12.786], [2.872, 0.447, 21.863], [5.594, 0.447, 22.06], [9.375, 0.446, 23.45], [0.344, 0.447, 22.056], [1.458, 5.699, 22.346], [3.323, 6.932, 19.632], [5.269, 2.196, 23.876], [6.71, 9.197, 22.349], [8.259, 0.698, 19.725], [5.596, 7.446, 22.058], [9.372, 3.946, 23.453], [8.078, 9.199, 23.824], [8.259, 7.292, 19.65], [2.87, 3.947, 21.865], [0.02, 5.697, 23.874], [4.789, 8.795, 14.58], [0.436, 5.95, 17.641], [9.166, 5.455, 18.973], [6.748, 5.92, 15.62], [1.152, 8.067, 14.721], [8.886, 0.884, 14.914], [1.484, 5.903, 15.431], [5.344, 4.76, 14.184], [7.127, 0.685, 18.043], [6.554, 0.918, 15.425], [8.815, 9.837, 13.264], [2.724, 9.438, 15.189], [4.015, 6.686, 15.073], [7.79, 0.776, 12.002], [0.517, 9.894, 12.815], [6.817, 3.256, 15.05], [1.566, 2.141, 20.221], [3.083, 1.003, 15.345], [5.124, 8.134, 12.269], [1.721, 3.833, 13.749]]}, "structure_after_r2SCAN": {"cell_angstrom": [10.5, 10.5, 29.0], "elements": "O O O O O O O O O Si O O Si Si O Si Si Si O O O O O O O Si O O O O O Si O O O O O O O O O O Si Si Si O Si O O O Si O O O Si Si O O Si Si Si O Si O Si Si O O Si O Si Si O Hf O O O O O O O Hf Hf O O O Hf Hf O Hf O O O Hf Hf O Hf O O O Hf O O O O O O Hf O O O O Hf O O Hf O Hf Hf O O O O Hf O Hf O O O O O Hf O Hf Hf O Hf Hf O Hf O Hf O O Y Y O O Y O O Y O Y Y O O O O O O Y O Y", "tags": "10010001001010111010110111011000110111100011001000000010111011111011000022212112122111212112221111111212121121222111112212211211122222122122212211111111111111111111", "positions_angstrom": [[3.089, 2.807, 10.107], [7.977, 2.748, 6.751], [0.426, 9.484, 7.333], [3.624, 4.266, 15.379], [2.584, 2.646, 5.623], [4.185, 0.449, 6.084], [9.515, 9.741, 5.146], [1.667, 5.838, 9.775], [2.039, 4.202, 7.65], [7.746, 1.691, 7.946], [1.148, 1.858, 15.621], [6.371, 1.012, 7.49], [2.637, 1.386, 9.386], [0.568, 9.525, 5.707], [6.58, 6.052, 12.604], [5.394, 5.38, 9.498], [1.312, 6.34, 11.263], [9.56, 9.828, 8.121], [6.18, 10.163, 10.289], [1.297, 8.131, 5.209], [8.715, 6.291, 9.845], [4.025, 0.617, 9.412], [8.597, 4.931, 5.509], [9.679, 8.004, 14.16], [7.467, 1.92, 9.559], [1.77, 0.326, 12.065], [0.085, 3.268, 6.121], [7.892, 8.098, 11.442], [6.005, 6.788, 10.065], [8.351, 9.051, 7.365], [9.152, 0.88, 7.951], [5.559, 10.349, 6.742], [3.117, 9.85, 12.046], [0.035, 7.366, 11.235], [2.138, 6.81, 7.385], [1.569, 0.742, 10.449], [9.506, 9.067, 9.584], [5.431, 2.033, 11.282], [1.118, 5.179, 12.301], [9.245, 4.48, 8.093], [2.243, 1.184, 7.776], [7.773, 6.522, 7.46], [9.172, 7.713, 10.441], [3.26, 5.818, 15.714], [9.147, 3.828, 6.585], [1.614, 5.299, 5.326], [4.262, 3.145, 11.234], [8.038, 7.598, 5.124], [1.598, 0.23, 5.374], [6.657, 4.666, 8.72], [1.607, 3.85, 6.131], [4.051, 5.562, 8.643], [10.165, 6.702, 6.489], [6.602, 9.758, 5.603], [6.719, 1.144, 10.835], [1.216, 6.734, 6.05], [2.026, 1.568, 13.067], [7.273, 8.984, 14.392], [4.863, 9.78, 9.442], [2.69, 1.112, 6.206], [6.439, 7.222, 11.578], [2.544, 7.295, 11.889], [10.089, 2.045, 15.128], [3.892, 8.559, 9.919], [3.615, 8.448, 11.479], [8.066, 5.465, 8.641], [5.001, 4.506, 10.763], [9.961, 3.46, 14.309], [8.619, 6.443, 6.088], [5.19, 9.317, 7.974], [2.451, 5.576, 8.398], [8.099, 9.102, 5.754], [5.925, 4.034, 21.578], [4.456, 7.535, 22.965], [3.16, 2.288, 23.34], [5.46, 9.66, 16.226], [5.602, 9.284, 23.391], [7.296, 5.829, 19.804], [9.513, 5.871, 16.005], [8.455, 4.036, 21.388], [7.307, 3.802, 17.473], [7.042, 5.784, 21.869], [1.791, 2.287, 21.866], [1.903, 5.861, 19.721], [0.919, 8.214, 16.454], [2.252, 0.634, 17.602], [1.792, 9.286, 21.863], [8.36, 4.233, 15.65], [0.353, 2.284, 23.392], [3.369, 0.719, 19.278], [4.99, 0.406, 13.833], [3.161, 9.289, 23.338], [3.159, 5.79, 23.339], [4.455, 0.534, 22.968], [0.704, 2.185, 17.793], [7.17, 2.306, 19.744], [2.952, 4.116, 19.27], [2.413, 9.267, 19.514], [4.236, 2.633, 18.789], [1.575, 3.971, 17.726], [6.321, 9.372, 17.881], [3.205, 7.536, 21.381], [5.179, 1.885, 16.137], [5.6, 5.784, 23.391], [10.419, 8.001, 18.91], [8.41, 5.787, 23.345], [9.502, 2.612, 16.58], [8.308, 4.132, 19.242], [0.675, 4.037, 21.579], [5.196, 8.116, 18.833], [0.676, 7.537, 21.578], [0.354, 9.286, 23.391], [9.706, 7.536, 22.971], [10.185, 0.282, 18.187], [7.876, 7.98, 17.359], [5.955, 2.207, 17.855], [7.693, 9.349, 19.661], [8.244, 7.424, 15.4], [4.454, 4.034, 22.969], [8.456, 0.536, 21.386], [9.697, 2.57, 19.194], [8.412, 2.288, 23.346], [8.457, 7.535, 21.387], [1.022, 9.359, 17.982], [4.481, 5.378, 19.398], [7.043, 2.286, 21.871], [3.1, 6.406, 17.263], [5.214, 0.37, 18.778], [3.801, 3.592, 12.723], [3.205, 0.536, 21.382], [5.927, 0.536, 21.579], [9.708, 0.535, 22.969], [0.677, 0.536, 21.575], [1.791, 5.788, 21.865], [3.644, 7.082, 19.233], [5.602, 2.285, 23.395], [7.043, 9.286, 21.868], [8.565, 0.794, 19.258], [5.929, 7.535, 21.578], [9.705, 4.035, 22.972], [8.411, 9.288, 23.344], [8.563, 7.371, 19.228], [3.203, 4.036, 21.384], [0.353, 5.786, 23.393], [4.967, 8.758, 14.381], [0.708, 6.109, 17.377], [9.54, 5.562, 18.71], [7.102, 5.815, 15.206], [1.313, 8.05, 14.267], [9.201, 0.816, 14.61], [1.732, 5.935, 15.113], [5.499, 4.726, 13.972], [7.448, 0.727, 17.584], [6.736, 0.993, 14.755], [8.934, 9.756, 13.009], [2.881, 9.386, 14.839], [4.317, 6.64, 14.799], [7.65, 0.824, 12.099], [0.594, 9.866, 12.608], [7.058, 3.227, 14.524], [1.913, 2.224, 19.734], [3.324, 0.948, 15.075], [5.121, 8.138, 12.115], [1.762, 3.842, 13.783]]}, "run_times": ["melt and quench of 2 cells with the learned potential PET-MAD, 64 runs (164 atoms): 2,638 to 8,267 s each on 4 vCPUs (AMD EPYC, Intel Xeon).", "r²SCAN relaxation, 128 runs (164 atoms): 107 to 719 s each on 16 vCPUs (AMD EPYC, Intel Xeon).", "HSE06 single point, 4 runs (164 atoms): 399 to 619 s each on 16 vCPUs (AMD EPYC, Intel Xeon)."]}